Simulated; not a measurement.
{"formula": "InSe", "space_group": "P-6m2", "property": "lattice thermal conductivity", "of": {"temperature_K": 300}, "method": {"name": "the phonons' Boltzmann equation with three-phonon, four-phonon and isotope scattering, and wave-like tunnelling between branches, on forces from r²SCAN+rVV10", "program": "The DFT code, phono3py 4.13 and FourPhonon 1.3, with our own scripts for the force constants", "known_error": "In our test of r²SCAN+rVV10 near 300 K on 14 crystals of layers or chains, and none of molecules, it was typically a factor of 1.4 from the measured value, and mostly too high."}, "notes": ["The conductivity is a mean over directions, for the perfect lattice as it is at 0 K, whether or not that survives to this temperature.", "The force constants were fitted to the forces in 108 randomly displaced supercells, with Born charges found by perturbation theory with r²SCAN.", "Across weak bonds the value is the least sure: in three layered crystals, other random supercells moved it by 11 to 24%, and the ratio of the best direction to the worst by up to 37%.", "The strongest bonds set the cubic forces' share, which says little of a loosely held atom.", "The carriers' medians are weighted by the heat that each mode carries, and that of the free path needn't be the product of the other two. These medians follow whichever modes still carry the heat, so more scattering can raise them.", "The carriers' speed along a direction is only its part that way, and the figures that name no direction are of the mean.", "Branches are counted from the lowest at each wavevector.", "The phonons' mesh has 1,445 wavevectors, and a listed mode's share of the heat is that of all its equivalent wavevectors together. The modes nearest Γ also stand for the longer waves that the mesh misses, so their shares, and those of the lowest frequencies, depend on the mesh. The four-phonon rates are sampled at random, so the lifetime and share of a mode that is scattered mostly that way can be far off.", "Tunnelling between branches is in the conductivity, and is left out of the shares of the heat and of the medians. Tunnelling isn't calculated again for any figure in grains, with one isotope or without four-phonon scattering.", "The grains' walls are taken to scatter every phonon.", "Wavevectors q are in the reciprocal axes of the conventional cell."], "caution": "The crystal's structure or ground state is in some doubt; see the notes after the results.", "values": {"conductivity_W_per_m_K": 8.1, "conductivity_by_axis_W_per_m_K": {"a": 12, "b": 12, "c": 1.5}, "isotopically_pure_conductivity_W_per_m_K": 8.3, "conductivity_in_100_nm_grains_W_per_m_K": 4.3, "lattice_thermal_diffusivity_mm2_per_s": 6.0, "isochoric_heat_capacity_MJ_per_m3_K": 1.35, "heat_carriers": {"median_free_path_nm": 84, "median_speed_km_per_s": 1.6, "median_lifetime_ps": 44, "percent_of_heat_capacity_that_carries_half_the_heat": 2.7}, "heat_carriers_along_the_best_direction": {"median_speed_km_per_s": 1.3, "median_lifetime_ps": 43, "percent_of_heat_capacity_that_carries_half_the_heat": 1.9}, "heat_carriers_along_the_worst_direction": {"median_speed_km_per_s": 0.88, "median_lifetime_ps": 72, "percent_of_heat_capacity_that_carries_half_the_heat": 0.26}, "frequency_below_which_heat_is_carried_cm-1": {"50%": 40, "90%": 75}, "percent_of_heat_by_frequency_cm-1": {"0 to 20": 12, "20 to 30": 18, "30 to 40": 19, "40 to 50": 18, "50 to 60": 10, "60 to 70": 8, "70 to 80": 9, "80 to 90": 3, "over 90": 2}, "percent_of_heat_by_branch": {"1": 11, "2": 13, "3": 16, "4": 13, "5": 14, "6": 7, "7 to 24": 26}, "modes_that_carry_the_most_heat": [{"branch": 4, "at": "q = (1/17, 0, 1/5)", "equivalent_wavevectors": 12, "frequency_cm-1": 21, "speed_km_per_s": 3.3, "lifetime_ps": 110, "percent_of_heat": 3.8}, {"branch": 3, "at": "q = (1/17, 0, 0)", "equivalent_wavevectors": 6, "frequency_cm-1": 20, "speed_km_per_s": 3.5, "lifetime_ps": 160, "percent_of_heat": 3.7}, {"branch": 2, "at": "q = (1/17, 0, 0)", "equivalent_wavevectors": 6, "frequency_cm-1": 11, "speed_km_per_s": 1.9, "lifetime_ps": 470, "percent_of_heat": 3.2}, {"branch": 5, "at": "q = (1/17, 1/17, 1/5)", "equivalent_wavevectors": 12, "frequency_cm-1": 34, "speed_km_per_s": 2.9, "lifetime_ps": 97, "percent_of_heat": 2.0}, {"branch": 2, "at": "q = (1/17, 0, 1/5)", "equivalent_wavevectors": 12, "frequency_cm-1": 12, "speed_km_per_s": 1.8, "lifetime_ps": 180, "percent_of_heat": 2.0}, {"branch": 5, "at": "q = (2/17, 0, 1/5)", "equivalent_wavevectors": 12, "frequency_cm-1": 39, "speed_km_per_s": 2.9, "lifetime_ps": 77, "percent_of_heat": 1.5}, {"branch": 1, "at": "q = (1/17, 0, 1/5)", "equivalent_wavevectors": 12, "frequency_cm-1": 11, "speed_km_per_s": 1.7, "lifetime_ps": 160, "percent_of_heat": 1.4}, {"branch": 5, "at": "q = (1/17, 1/17, 0)", "equivalent_wavevectors": 6, "frequency_cm-1": 33, "speed_km_per_s": 3.0, "lifetime_ps": 100, "percent_of_heat": 1.2}], "heat_capacity_weighted_anharmonic_linewidth_percent_of_frequency": 0.89, "cubic_forces_at_classical_thermal_displacements_percent_of_harmonic": 19, "four_phonon_percent_of_heat_carrying_phonons_scattering": 15, "tunnelling_percent_of_conductivity": 1}, "measured": ["Measured on InSe (R3m): thermal conductivity 8.5 W/(m K) (in the basal plane, 295 K, beam-offset time-domain thermoreflectance).", "Measured on InSe (γ, R3m): thermal conductivity 8.5 W/(m K) (in the basal plane).", "Measured on InSe (γ, R3m): thermal conductivity 1.74 W/(m K) (along c).", "Measured on InSe (γ, R3m): thermal conductivity 0.76 W/(m K) (along c).", "Measured on InSe (R3m): thermal conductivity 0.76 W/(m K) (along c, 295 K, time-domain thermoreflectance).", "Measured on InSe (γ, R3m): thermal conductivity 10.42 W/(m K) (in the basal plane)."], "structure": {"cell": {"a": 4.019, "c": 16.836}, "sites": [["In", "2g", 0, 0, 0.0827], ["In", "2h", "1/3", "2/3", 0.4173], ["Se", "2g", 0, 0, 0.342], ["Se", "2i", "2/3", "1/3", 0.158]], "relaxed_in": "r²SCAN+rVV10", "starting_structure": "a calculated one from the Materials Project"}, "ground_state": {"method": "r²SCAN+rVV10", "program": "dft", "energy_above_hull_meV_per_atom": 0, "magnetic_order": "none"}, "notes_on_the_results": {"notes": ["The conductivity would be 23% higher without four-phonon scattering, and 11% lower in the relaxation-time approximation.", "Our own correction for the longest sound waves, which phono3py's mesh samples poorly, gives 7% of the conductivity.", "A separate calculation of its harmonic spectrum, by frozen waves, found no imaginary mode at its own wavevectors.", "The remaining notes are on the crystal's structure and ground state.", "At its size, the gap in r²SCAN+rVV10 is typically 20 to 40% too narrow, by our tests, and can be under half the real one."]}, "run_times": {"this_property": ["Drawing of randomly displaced supercells: 1 s on 4 vCPUs (Intel Xeon).", "r²SCAN+rVV10 single point, 86 runs: from 6 s (32 atoms, 6 k-points) to 38 s (40 atoms, 24 k-points) on 16 vCPUs, summing to 15 min.", "r²SCAN+rVV10 single point, 26 runs: from 12 s to 28 s (both of those: 24 atoms, 9 k-points) on 4 vCPUs (AMD EPYC), summing to 8.7 min.", "r²SCAN DFPT permittivity and Born charges with their ground state (8 atoms, 128 k-points, 128-point k-mesh for the density and further k-points of its own for the field's response): 21 s on 16 vCPUs (AMD EPYC).", "phono3py and FourPhonon, phonon Boltzmann transport with three-phonon scattering and randomly sampled four-phonon processes, after a fit of force constants to given forces (8 atoms, 1,445 three-phonon q-points): 2.7 min on 16 vCPUs (AMD EPYC).", "Together these used 5.5 vCPU-hours."]}}